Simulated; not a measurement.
{"formula": "Ge4Se9", "space_group": "Pca2_1", "property": "point defect", "of": {"defect": "Se vacancy", "site": ["Se", "4a", 0.149, 0.2954, 0.0922]}, "method": {"name": "DD-RSH-CAM supercell at one k-point, with the atoms relaxed from where r²SCAN+rVV10 left them after a search in PBEsol, and corrected for its size, with r²SCAN+rVV10's changes of energy in a larger supercell of 208 atoms", "program": "VASP 6.6.1, with our DFT code for the band gap and the permittivities, and pydefect 0.10.1 for the correction", "known_error": "Seven anion vacancies' levels were 0.2 eV from measured ones on average; those tests had no larger supercell and no relaxation in the hybrid."}, "notes": ["An element's sites are numbered in the order in which the structure lists them.", "The remaining notes are on the crystal's structure and ground state.", "The gap in r²SCAN+rVV10 is typically 20 to 30% too narrow, by our tests."], "caution": "Some of these results are doubtful; see the notes after them.", "values": {"stable_charges": null, "transition_levels": null}, "structure": {"cell": {"a": 17.842, "b": 7.03, "c": 12.094}, "sites": [["Ge", "4a", 0.0418, 0.1752, 0], ["Ge", "4a", 0.145, 0.6793, 0.498], ["Ge", "4a", 0.1691, 0.8101, 0.9217], ["Ge", "4a", 0.2261, 0.308, 0.934], ["Se", "4a", 0.0082, 0.329, 0.8312], ["Se", "4a", 0.0436, 0.8386, 0.9793], ["Se", "4a", 0.0525, 0.7569, 0.6317], ["Se", "4a", 0.1093, 0.8286, 0.3295], ["Se", "4a", 0.149, 0.2954, 0.0922], ["Se", "4a", 0.1466, 0.341, 0.4809], ["Se", "4a", 0.1774, 0.5366, 0.8083], ["Se", "4a", 0.2157, 0.0538, 0.8058], ["Se", "4a", 0.2432, 0.7878, 0.0811]], "relaxed_in": "r²SCAN+rVV10", "starting_structure": "a measured one from the Crystallography Open Database"}, "ground_state": {"method": "r²SCAN+rVV10", "program": "our DFT code", "energy_above_hull_meV_per_atom": 6, "magnetic_order": "none"}, "notes_on_the_results": {"notes": ["Charges from +2 to −2 were calculated, in a supercell of 104 atoms whose images lie 14.0 Å apart. There, at one mean-value k-point, away from Γ, VASP relaxed 46 defect structures with PBEsol, and then, with r²SCAN+rVV10, the best at each charge that the defect held. A relaxation stops, often at its first step in the second functional, once it is predicted to gain under 4 meV more in the first or 8 meV in the second, and that gain is counted. One that runs out of steps may have up to 50 meV left. The size correction (after Kumagai and Oba) uses a static permittivity taken as 5.4 to 10.0 by axis. In our DFT code's perturbation theory with r²SCAN a polar vibration is too near zero in frequency to fix the permittivity, and that vibration is taken as real and very soft. Each of three sites of Se had its own search through the charges. The numbers here are for the site Se5, on which the defect costs least in r²SCAN+rVV10, to within 0.1 eV, in mid-gap. Of the nine sites that Se has, only three were calculated.", "VASP then relaxed the perfect cell and four of the defect's structures in DD-RSH-CAM, on the same lattice but without dispersion forces. The perfect cell's atoms moved by up to 0.13 Å, which gained 1.16 eV, and the defect's structures were given the same moves beforehand. The valence-band top is the perfect cell's highest level, moved by r²SCAN's step from its k-point to the true top. The gap of 3.02 eV is DD-RSH-CAM's by our DFT code on r²SCAN's structure, plus the 0.23 eV by which relaxing widened it at the cell's k-point. DD-RSH-CAM's share of exact exchange falls from 100% at short range to 16% at long range, which is the inverse of the crystal's electronic permittivity, and is half way between at 0.4 Å.", "With r²SCAN+rVV10, VASP also relaxed the states that are stable or nearly so in a larger supercell, of 208 atoms whose images lie 18.5 Å apart, and corrected them likewise. That changed their energies by −0.04 eV at 0, −0.01 eV at −1 and −0.02 eV at −2. DD-RSH-CAM wasn't run in that cell, and its energies at those charges are given the same changes.", "Its levels in DD-RSH-CAM aren't settled, since not every run finished soundly.", "Counting from the valence-band top, the study from r²SCAN+rVV10's energies, in HSE06's gap of 2.3 eV, has (0/−1) at 1.71 eV; (−1/−2) at 1.86 eV. That puts (0/−1) 0.57 eV and (−1/−2) 0.41 eV below HSE06's conduction-band bottom.", "These further numbers aren't settled. By DD-RSH-CAM's own states, at 0, −1 and −2, (0/−2) lies 0.60 eV below the conduction-band bottom."]}, "run_times": {"this_property": ["Our DFT code, r²SCAN DFPT permittivity and Born charges with their ground state (52 atoms, 12 k-points, further k-points of its own for the field's response): 10 s on one H100 GPU.", "Our DFT code, RPA@r²SCAN dielectric matrix at one q-point with its ground state (52 atoms, 2 k-points, 6,328 empty bands, 100 eV screening cutoff): 70 min on 16 vCPUs (AMD EPYC).", "Our DFT code, DD-RSH-CAM single point (52 atoms, 4 k-points): 9.0 min on 32 vCPUs (AMD EPYC).", "Our DFT code, r²SCAN single point (52 atoms, 8 k-points): 72 s on 4 vCPUs (AMD EPYC).", "Our DFT code, r²SCAN single point (52 atoms, 36 k-points): 72 s on 16 vCPUs (AMD EPYC).", "Our DFT code, r²SCAN single point with band energies, 3 runs (52 atoms): from 37 s (8 k-points, bands at 4 k-points) to 88 s (8 k-points, bands at 27 k-points) on 16 vCPUs (AMD EPYC), summing to 2.9 min.", "Our DFT code, HSE06 single point (52 atoms, 4 k-points): 8.1 min on 32 vCPUs (AMD EPYC).", "Our DFT code, r²SCAN DFPT Γ-point phonons, permittivity and Born charges with their ground state (52 atoms, 12 k-points, further k-points of its own for the field's response): 16 min on 16 vCPUs (AMD EPYC).", "pydefect, finite-size charge corrections, 52 runs: 2 to 4 s each on 4 vCPUs, summing to 2.2 min.", "Its runs, timed or not, include those on the perfect crystal, and the semilocal search for the defect's structures."]}}